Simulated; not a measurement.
{"material": "amorphous SiO₂/largely crystalline HfO₂ with an oxide layer of 75% Gd and 25% Li", "family": "dipole layers between amorphous silica and largely crystalline hafnia", "design": {"dopant": "Gd", "codopant": "Li", "share": 25}, "added_cations_1e14_per_cm2": {"Gd": 5.44, "Li": 1.81}, "method": "Learned potentials made this structure. NEP89 quenched the two films, and PET-MAD relaxed them, and then, with every mass set to 25 u, melted the middle of the stack at 5000 K, held it at 3200 K for 4.5 ps, cooled it to 1400 K in 9 ps and then to 100 K, and relaxed it. r²SCAN in VASP at 420 eV (PAW, Γ point, dipole correction) then relaxed it for up to 12 steps, towards 0.12 eV/Å. Atoms tagged 0 stayed where the potentials put them, and those tagged 2 moved as one body. A threshold shift is the vacuum step of a blank, which is the same stack with a layer of HfO₂, less this stack's. The learned potential is poor for open 4f shells, so it melted Y in place of Gd, and only the DFT relaxation tells the two apart. There Gd is trivalent, with its 4f electrons held in the core, so their levels are left out of the gap. Our DFT code has no PAW file of Eu, Gd or Yb with 4f in the core, so VASP calculated these cells. The undoped ones are our DFT code's.", "check_against_measurements": "This method missed its check: for six elements, differences between mean shifts were 0.32 V off, where 0.25 was allowed and predicting no change gives 0.44. That supports a large change's direction, and not its size. The other quantities are unchecked. Measured with Gd alone, in other stacks: about −0.35 V from a cap of unknown dose, though +0.11 V without the gate's silicon overlayer (Caraveo-Frescas et al., Applied Physics Letters, 2012). No measured shift was compared for Li.", "limits": "There is no silicon channel, gate metal or fixed charge, and the layer was put at the interface by hand. The potentials have no explicit long-range electrostatics. PET-MAD's energies favour large dipoles more than r²SCAN's do, so it probably exaggerates differences between layers. The slab's free faces can set its gap. The melt's height is fixed by an assumed volume for each oxide, which the added thickness mostly repeats.", "note": "This is one small glass. Its step scatters from glass to glass by 0.6 to 1.2 V, depending on the layer, so only the mean of many is a prediction. A state's shares are of its weight inside VASP's PAW spheres, and another division would give other shares.", "zero_of_the_shifts": "The blank only adds HfO₂ to HfO₂, which should shift nothing, yet its vacuum step lies 0.26 ± 0.05 V from that of the stack with no layer, for an unknown cause. So the zero of these shifts is unsure by about that much, and those from the blank were mostly more negative than the measured ones.", "threshold_shift_of_all_cells_V": {"mean": -0.629, "standard_error": 0.085, "cells": 126, "mean_from_the_stack_with_no_layer": -0.366}, "r2SCAN": {"vacuum_step_hafnia_less_silica_eV": 0.075, "slab_gap_eV": 3.768, "highest_filled_state_shares": {"Si": 0.0, "O": 0.91, "Hf": 0.07, "Gd": 0.02, "Li": 0.0}, "lowest_empty_state_shares": {"Si": 0.42, "O": 0.52, "Hf": 0.0, "Gd": 0.06, "Li": 0.0}, "threshold_shift_V": -1.702, "largest_force_left_eV_per_angstrom": 0.079, "dopants": {"Gd": {"effective_coordination_number": 4.86, "oxygen_bond_angstrom": 2.265, "share_of_its_oxygens_on_Si": 0.27, "share_of_its_oxygens_on_Hf": 0.68}, "Li": {"effective_coordination_number": 3.15, "oxygen_bond_angstrom": 1.953, "share_of_its_oxygens_on_Si": 0.14, "share_of_its_oxygens_on_Hf": 1.0}}, "Si_O_Si_bridges": 44, "oxygens_on_one_Si": 8, "O_O_bonds": 0}, "structure_from_the_learned_potentials": {"cell_angstrom": [10.5, 10.5, 29.0], "elements": "Si Si O O Si O O Si O Si Si Si O O O O Si Si O O O O Si O O O O O Si O Si O O O O O Si O Si O Si O O O O O O O O O Si O Si Si Si Si O Si O O O O O Si Si O O O O O O Si O O O O O O Hf O O O O O Hf O O Hf O Hf O O Hf O O O Hf Hf O Hf Hf O O Hf O O O O Hf Hf O Hf Hf Hf O O O O Hf O O O O O O O Hf O Hf Hf O O Hf O O O O Hf Hf Hf O Hf O O O Gd Gd Li O O O Li Gd Gd Gd O O Gd O O O O", "tags": "100111101110010111010010101001011010100111000111111010001110000100111010112212212112222221111121121222211212222121211112221111112122212121211122111111111111111111", "positions_angstrom": [[6.571, 7.313, 12.481], [10.06, 7.42, 6.498], [2.42, 7.739, 7.637], [3.279, 7.737, 9.841], [6.84, 5.132, 14.594], [0.812, 3.608, 9.649], [6.805, 3.71, 10.722], [6.4, 3.985, 7.045], [4.261, 1.689, 10.726], [3.009, 1.272, 11.753], [5.379, 0.693, 10.079], [7.18, 6.887, 6.192], [9.618, 8.591, 7.55], [2.283, 2.251, 12.753], [2.889, 2.609, 8.561], [0.919, 8.984, 9.878], [0.189, 4.794, 10.604], [8.023, 3.698, 9.66], [6.654, 5.325, 6.102], [0.947, 6.318, 10.54], [2.307, 5.9, 5.841], [6.117, 7.909, 5.461], [5.531, 4.617, 11.185], [0.992, 3.598, 7.035], [4.36, 4.531, 10.065], [8.722, 7.001, 5.632], [2.486, 8.295, 11.981], [6.251, 1.048, 8.609], [8.091, 9.01, 7.915], [6.114, 6.135, 11.436], [3.432, 8.661, 8.487], [1.844, 0.689, 10.777], [9.99, 9.155, 13.78], [0.709, 1.144, 8.482], [8.6, 2.106, 9.922], [4.889, 4.062, 7.614], [1.78, 7.721, 10.554], [2.571, 5.163, 8.315], [4.986, 8.916, 6.086], [5.211, 8.272, 12.559], [1.477, 10.478, 9.389], [8.94, 0.262, 11.88], [0.806, 8.001, 5.594], [0.138, 6.085, 7.259], [6.625, 2.439, 6.464], [2.764, 4.895, 13.822], [6.656, 0.728, 11.054], [5.182, 5.119, 14.784], [0.052, 4.3, 12.102], [9.138, 4.81, 10.024], [4.013, 9.055, 11.8], [2.778, 10.134, 8.48], [8.587, 9.517, 13.022], [1.266, 2.675, 8.37], [3.678, 4.028, 8.681], [6.469, 0.862, 6.984], [4.683, 9.697, 10.36], [4.183, 4.132, 13.919], [4.904, 3.928, 12.485], [7.447, 4.266, 8.244], [7.717, 10.283, 6.928], [4.834, 8.659, 7.693], [3.55, 8.438, 5.4], [8.148, 0.559, 10.441], [1.484, 5.181, 7.089], [7.299, 7.582, 7.678], [5.506, 3.073, 18.319], [8.208, 9.787, 9.4], [7.491, 4.074, 13.579], [5.354, 0.035, 6.059], [3.9, 2.818, 14.795], [2.321, 7.546, 6.022], [0.305, 6.083, 17.984], [6.985, 7.966, 16.301], [3.722, 4.424, 23.549], [6.167, 7.918, 23.597], [7.868, 0.976, 19.945], [6.487, 6.166, 21.785], [7.604, 0.918, 22.064], [2.797, 2.628, 17.864], [3.766, 6.163, 21.588], [7.631, 9.856, 14.3], [2.54, 7.868, 19.88], [9.021, 9.666, 21.588], [7.605, 4.417, 22.071], [8.975, 7.918, 23.545], [3.721, 0.919, 23.54], [2.356, 7.915, 22.066], [6.162, 0.914, 23.59], [1.417, 4.345, 18.096], [2.648, 0.889, 19.914], [7.811, 9.819, 17.912], [9.196, 9.725, 19.435], [7.43, 4.787, 16.049], [8.969, 0.92, 23.541], [10.341, 9.518, 17.563], [1.232, 7.956, 18.041], [10.269, 6.166, 23.174], [2.533, 9.544, 17.909], [2.356, 4.417, 22.071], [5.02, 9.664, 23.168], [6.486, 2.668, 21.782], [1.241, 9.667, 21.786], [6.967, 4.512, 17.993], [5.123, 0.786, 19.424], [6.166, 4.413, 23.6], [1.651, 4.383, 16.091], [9.014, 2.671, 21.588], [5.018, 6.165, 23.176], [2.352, 0.918, 22.069], [3.765, 2.674, 21.59], [9.443, 6.142, 19.528], [7.607, 7.916, 22.07], [3.917, 2.484, 19.483], [1.237, 6.166, 21.779], [10.374, 0.884, 19.535], [3.572, 8.43, 14.961], [7.845, 8.036, 19.956], [9.339, 2.639, 19.455], [8.973, 4.424, 23.546], [3.769, 9.664, 21.584], [1.236, 2.667, 21.779], [2.816, 6.379, 17.727], [8.098, 6.285, 18.092], [2.906, 4.439, 19.791], [0.108, 2.825, 17.748], [1.736, 2.853, 14.689], [10.378, 7.997, 19.615], [10.268, 9.666, 23.175], [3.886, 6.328, 19.462], [0.917, 7.914, 23.596], [0.912, 0.918, 23.598], [5.018, 2.667, 23.175], [5.528, 5.929, 18.314], [0.916, 4.414, 23.596], [0.006, 4.343, 19.764], [3.725, 7.917, 23.539], [3.934, 9.581, 19.374], [10.267, 2.667, 23.173], [6.589, 7.815, 18.333], [5.154, 9.177, 17.739], [6.641, 1.076, 18.109], [6.492, 9.665, 21.777], [9.015, 6.168, 21.588], [5.79, 0.921, 16.359], [2.717, 6.376, 15.5], [8.943, 8.774, 15.934], [4.487, 2.305, 16.429], [3.599, 10.446, 12.614], [10.22, 2.727, 14.57], [5.102, 7.919, 19.854], [9.334, 3.085, 16.269], [9.104, 2.952, 12.858], [1.339, 0.896, 17.841], [5.512, 9.407, 15.551], [1.024, 7.848, 15.883], [7.892, 4.375, 19.866], [1.748, 9.494, 14.527], [7.817, 8.328, 12.128], [7.015, 6.636, 13.888], [8.03, 2.62, 17.814], [1.733, 0.963, 15.511]]}, "structure_after_r2SCAN": {"cell_angstrom": [10.5, 10.5, 29.0], "elements": "Si Si O O Si O O Si O Si Si Si O O O O Si Si O O O O Si O O O O O Si O Si O O O O O Si O Si O Si O O O O O O O O O Si O Si Si Si Si O Si O O O O O Si Si O O O O O O Si O O O O O O Hf O O O O O Hf O O Hf O Hf O O Hf O O O Hf Hf O Hf Hf O O Hf O O O O Hf Hf O Hf Hf Hf O O O O Hf O O O O O O O Hf O Hf Hf O O Hf O O O O Hf Hf Hf O Hf O O O Gd Gd Li O O O Li Gd Gd Gd O O Gd O O O O", "tags": "100111101110010111010010101001011010100111000111111010001110000100111010112212212112222221111121121222211212222121211112221111112122212121211122111111111111111111", "positions_angstrom": [[6.667, 7.381, 12.337], [10.06, 7.42, 6.498], [2.42, 7.739, 7.637], [3.295, 7.736, 9.829], [6.966, 5.238, 14.451], [0.827, 3.62, 9.64], [6.841, 3.719, 10.668], [6.4, 3.985, 7.045], [4.315, 1.746, 10.66], [3.068, 1.36, 11.691], [5.421, 0.716, 10.07], [7.18, 6.887, 6.192], [9.618, 8.591, 7.55], [2.349, 2.377, 12.639], [2.889, 2.609, 8.561], [0.942, 9.001, 9.901], [0.236, 4.813, 10.616], [8.069, 3.718, 9.636], [6.654, 5.325, 6.102], [0.985, 6.34, 10.56], [2.307, 5.9, 5.841], [6.117, 7.909, 5.461], [5.598, 4.666, 11.113], [0.992, 3.598, 7.035], [4.386, 4.564, 10.033], [8.722, 7.001, 5.632], [2.547, 8.364, 11.97], [6.251, 1.048, 8.609], [8.091, 9.01, 7.915], [6.187, 6.194, 11.303], [3.432, 8.661, 8.487], [1.893, 0.723, 10.759], [10.092, 9.185, 13.598], [0.709, 1.144, 8.482], [8.626, 2.125, 9.813], [4.889, 4.062, 7.614], [1.814, 7.743, 10.575], [2.571, 5.163, 8.315], [4.986, 8.916, 6.086], [5.302, 8.32, 12.463], [1.488, 10.49, 9.397], [9.054, 0.314, 11.743], [0.806, 8.001, 5.594], [0.138, 6.085, 7.259], [6.625, 2.439, 6.464], [2.905, 5.094, 13.6], [6.712, 0.75, 11.03], [5.313, 5.234, 14.677], [0.121, 4.299, 12.104], [9.184, 4.825, 10.019], [4.071, 9.118, 11.79], [2.778, 10.134, 8.48], [8.696, 9.569, 12.865], [1.266, 2.675, 8.37], [3.678, 4.028, 8.681], [6.469, 0.862, 6.984], [4.706, 9.732, 10.326], [4.278, 4.28, 13.812], [5.017, 3.973, 12.419], [7.447, 4.266, 8.244], [7.717, 10.283, 6.928], [4.834, 8.659, 7.693], [3.55, 8.438, 5.4], [8.187, 0.599, 10.367], [1.484, 5.181, 7.089], [7.299, 7.582, 7.678], [5.648, 3.371, 18.096], [8.208, 9.794, 9.371], [7.55, 4.144, 13.439], [5.354, 0.035, 6.059], [3.919, 2.998, 14.695], [2.321, 7.546, 6.022], [0.514, 6.352, 17.788], [7.034, 8.177, 16.103], [3.913, 4.694, 23.294], [6.358, 8.188, 23.341], [8.036, 1.201, 19.698], [6.678, 6.436, 21.529], [7.795, 1.188, 21.809], [2.961, 2.926, 17.636], [3.957, 6.433, 21.333], [7.751, 10.004, 14.106], [2.722, 8.124, 19.648], [9.212, 9.936, 21.332], [7.795, 4.687, 21.815], [9.166, 8.188, 23.29], [3.912, 1.189, 23.284], [2.546, 8.185, 21.811], [6.353, 1.184, 23.334], [1.554, 4.58, 17.885], [2.829, 1.157, 19.663], [8.07, 10.058, 17.627], [9.39, 9.973, 19.206], [7.64, 4.966, 15.876], [9.159, 1.19, 23.286], [10.57, 9.729, 17.37], [1.44, 8.203, 17.867], [10.46, 6.436, 22.918], [2.788, 9.76, 17.661], [2.546, 4.687, 21.815], [5.211, 9.934, 22.913], [6.677, 2.938, 21.527], [1.432, 9.937, 21.531], [7.131, 4.743, 17.806], [5.285, 1.114, 19.249], [6.357, 4.683, 23.345], [1.721, 4.628, 15.87], [9.205, 2.941, 21.333], [5.208, 6.435, 22.921], [2.543, 1.188, 21.814], [3.956, 2.944, 21.335], [9.623, 6.402, 19.289], [7.798, 8.186, 21.815], [4.083, 2.778, 19.251], [1.427, 6.436, 21.524], [10.531, 1.137, 19.323], [3.721, 8.701, 14.782], [8.02, 8.309, 19.709], [9.492, 2.873, 19.223], [9.164, 4.694, 23.291], [3.959, 9.934, 21.329], [1.426, 2.937, 21.524], [3.017, 6.626, 17.498], [8.295, 6.578, 17.832], [3.055, 4.715, 19.568], [0.253, 3.073, 17.539], [1.791, 3.072, 14.537], [10.562, 8.248, 19.408], [10.458, 9.935, 22.92], [4.054, 6.581, 19.233], [1.108, 8.184, 23.341], [1.102, 1.188, 23.342], [5.208, 2.936, 22.92], [5.729, 6.175, 18.154], [1.106, 4.684, 23.341], [0.158, 4.595, 19.516], [3.915, 8.187, 23.283], [4.133, 9.893, 19.161], [10.457, 2.937, 22.918], [6.753, 8.065, 18.132], [5.514, 9.688, 17.62], [6.785, 1.232, 17.895], [6.682, 9.935, 21.521], [9.205, 6.438, 21.332], [6.025, 1.291, 16.099], [2.86, 6.619, 15.276], [9.101, 8.844, 15.807], [4.698, 2.66, 16.311], [3.674, 10.542, 12.557], [10.28, 2.808, 14.494], [5.245, 8.195, 19.56], [9.403, 3.292, 16.129], [9.121, 2.905, 12.8], [1.523, 1.135, 17.646], [5.671, 9.741, 15.344], [1.17, 8.05, 15.7], [8.063, 4.663, 19.63], [1.857, 9.721, 14.376], [7.899, 8.405, 11.963], [7.156, 6.719, 13.726], [8.16, 2.845, 17.636], [1.843, 1.204, 15.333]]}, "run_times": ["melt and quench of 2 cells with the learned potential PET-MAD, 64 runs (162 atoms): 2,185 to 7,418 s each on 4 vCPUs (AMD EPYC, Intel Xeon).", "r²SCAN relaxation in VASP, 126 runs (162 atoms): 1,263 to 5,955 s each on 16 vCPUs (AMD EPYC, Intel Xeon).", "HSE06 single point in VASP, 4 runs (162 atoms): 1,555 to 2,656 s each on 16 vCPUs (AMD EPYC)."]}